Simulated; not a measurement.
{"formula": "Ce2H2BrCl3", "space_group": "P3m1", "property": "relaxed structure and formation energy", "method": {"name": "r²SCAN+rVV10", "program": "dft", "known_error": "On layered crystals in our tests, it missed measured formation enthalpies by 0.08 eV per atom and volumes by 1.9% on average. Its competing phases and elements may have used any of our builds. Put on one zero, their energies agreed within 0.13 meV per atom in nine of ten, but about one magnetic run in fifty ended in another state."}, "notes": ["A learned potential took the relaxation's first steps, and DFT finished it. No distortion of lower symmetry was looked for, except any that an order of spins or orbitals brings, so the crystal may be unstable against one.", "The hull is built from a list of measured and predicted phases of these elements, in the same method. Most of those were relaxed by a learned potential and then loosely by DFT, which in a few left the potential's cell as it was.", "The formation energy leaves out zero-point energy, which matters with so much hydrogen.", "A label such as Ce1 counts that element's sites, in the structure's order.", "The formation energy is relative to fcc Ce, H₂ molecules, solid Br₂ and Cl₂ molecules.", "Our list of phases has no other structure of this formula, so none was compared.", "r²SCAN leaves the 4f electron of trivalent Ce at the Fermi level, which can make an insulator a metal. A partly filled 4f shell has several states in r²SCAN, and a calculation can end in one that is up to 0.1 eV per atom above the lowest.", "Beside the open 4f shell of trivalent Ce, Eu or Yb, the gap in r²SCAN+rVV10 usually opens at the 4f levels, and was 4 to 8 times too narrow in our tests on five oxides.", "r²SCAN+rVV10 can choose the wrong magnetic order, or give one to a crystal that really has none.", "The moment on Ce is the spin alone, without the orbital moment, which opposes the spin and is usually larger."], "caution": "Some of these results are doubtful; see the notes after them.", "values": {"formation_energy_eV_per_atom": -1.993, "energy_above_hull_meV_per_atom": 0, "cohesive_energy_eV_per_atom": 4.34, "band_gap_eV": 0.74, "gap_is_direct": false, "least_direct_gap_eV": 0.75, "density_g_per_cm3": 4.31, "volume_Å3_per_atom": 22.55, "magnetic_order": "ferromagnetic", "kind_of_order_is_decided_in_this_method": false, "net_moment_μB_per_formula_unit": 2.0, "dimensions_of_bonding": 2, "is_polar": true, "nearest_neighbours_Å": {"Ce–H": 2.3, "Ce–Cl": 2.89, "H–Br": 3.01}, "neighbours": {"Ce1": "3 H at 2.30 Å, 3 Cl at 2.89 Å and 3 Br at 3.03 Å", "Ce2": "3 H at 2.30 Å and 6 Cl at 2.90 Å", "H1 and H2": "3 Ce at 2.30 Å", "Br": "3 H at 3.01 Å and 3 Ce at 3.03 Å", "Cl1, Cl2 and Cl3": "3 Ce at 2.89 to 2.90 Å"}, "shortest_distances_of_other_pairs_Å": {"Ce–Ce": 3.98}, "lowest_mixture_of_other_formulas": [{"formula": "CeHCl2", "space_group": "P6_3/mmc", "share_of_atoms": 0.75, "formation_energy_eV_per_atom": -2.076, "structure_is_from": "OQMD"}, {"formula": "CeHBr2", "space_group": "P6_3/mmc", "share_of_atoms": 0.25, "formation_energy_eV_per_atom": -1.742, "structure_is_by_analogy": true}], "energy_above_that_mixture_meV_per_atom": 0}, "structure": {"cell": {"a": 3.984, "c": 13.126}, "sites": [["Ce", "1a", 0, 0, 0], ["Ce", "1a", 0, 0, 0.4873], ["H", "1b", "1/3", "2/3", 0.4872], ["H", "1c", "2/3", "1/3", 0.9984], ["Br", "1b", "1/3", "2/3", 0.85], ["Cl", "1b", "1/3", "2/3", 0.1336], ["Cl", "1c", "2/3", "1/3", 0.3527], ["Cl", "1c", "2/3", "1/3", 0.6217]], "relaxed_in": "r²SCAN+rVV10", "before_relaxation": {"source": "a calculated one from the Open Quantum Materials Database", "space_group": "P3m1", "cell": {"a": 4.03, "c": 13.607}, "sites": [["Ce", "1a", 0, 0, 0], ["Ce", "1a", 0, 0, 0.4949], ["H", "1b", "1/3", "2/3", 0.4953], ["H", "1c", "2/3", "1/3", 0.9973], ["Br", "1b", "1/3", "2/3", 0.8541], ["Cl", "1b", "1/3", "2/3", 0.1313], ["Cl", "1c", "2/3", "1/3", 0.3638], ["Cl", "1c", "2/3", "1/3", 0.626]]}}, "notes_on_the_results": {"notes": ["Through its 3 H, 3 Br and 3 Cl, Ce1 shares faces with 6 Ce. Through its 3 H and 6 Cl, Ce2 shares faces with 6 Ce.", "The strongest bonds, judged by their lengths, form layers, and the shortest contact between those is Cl–Cl at 3.68 Å.", "The magnetic order is undecided, since the runs disagree on how the lowest states rank.", "The magnetic order is in doubt, since the runs that ranked the orders may have filled the orbitals differently.", "In its magnetic order, a distortion strains the crystal by up to 0.4% and shifts atoms by up to 0.01 Å, which is averaged out in the structure that is given.", "The band gap is indirect, from A to a point near k = (0.26, 0.26, 0). Both edges of the gap belong to the majority spin. The least direct gap within one spin lies at a point near k = (0.22, 0.23, 0.01). Here k is in the reciprocal axes of the conventional cell."]}, "run_times": {"relaxation_and_ground_state": ["The learned potential PET-MAD, first guess at the structure, which DFT may not use (8 atoms): 13 s on 4 vCPUs (Intel Xeon).", "r²SCAN+rVV10 single point, 7 runs (spin-polarised): from 45 s (8 atoms, 98 k-points, light settings) to 3.9 min (8 atoms, 72 k-points) on 4 vCPUs, summing to 13 min.", "r²SCAN+rVV10 single point, 7 runs (spin-polarised): from 29 s (16 atoms, 48 k-points, light settings) to 2.7 min (32 atoms, 24 k-points, light settings) on 16 vCPUs (AMD EPYC), summing to 10 min.", "r²SCAN+rVV10 relaxation, 5 runs (spin-polarised): from 34 s (8 atoms, 225 k-points, 2 steps) to 14 min (32 atoms, 75 k-points, 2 steps) on 16 vCPUs (AMD EPYC), summing to 35 min.", "r²SCAN+rVV10 relaxation, 2 runs (spin-polarised): 11 min (16 atoms, 112 k-points, 4 steps) and 16 min (32 atoms, 30 k-points, 8 steps) on 32 vCPUs.", "r²SCAN+rVV10 single point (8 atoms, 98 k-points, light settings): 9 s on 4 vCPUs (AMD EPYC).", "r²SCAN+rVV10 relaxation, with its SCF unconverged, 3 runs (spin-polarised): from 2.0 min (16 atoms, 60 k-points) to 6.6 min (32 atoms, 30 k-points) on 16 vCPUs (AMD EPYC), summing to 12 min.", "r²SCAN+rVV10 single point with band energies, 2 runs (8 atoms, 225 k-points, spin-polarised): 2.3 min (bands at 194 k-points) and 2.5 min (bands at 48 k-points) on 16 vCPUs (AMD EPYC).", "Together these used 32 vCPU-hours."]}}